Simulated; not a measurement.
{"formula": "C5H6CoO4", "space_group": "P2/c", "property": "relaxed structure and formation energy", "method": {"name": "r²SCAN+rVV10", "program": "dft", "known_error": "On molecular and organic crystals with hydrogen in our tests, none with a Hubbard U, it put 14 formation energies 0.1 eV per atom below their measured enthalpies, and made volumes 5% too small, on average. Its competing phases and elements may have used one too. Put on one zero, their energies agreed within 0.13 meV per atom in nine of ten, but about one magnetic run in fifty ended in another state."}, "notes": ["The hull is built from a list of measured and predicted phases of these elements, in the same method. Most of those were relaxed by a learned potential and then loosely by DFT, which in a few left the potential's cell as it was.", "In our tests the cohesive energies of 22 transition metals missed by 0.4 eV per atom on average, and a compound carries its elements' errors in proportion.", "The formation energy leaves out zero-point energy, which matters with so much hydrogen.", "An organic compound can lie far above the hull and still keep, since its bonds change only over high barriers.", "The groups are judged by their atoms' distances, and leave out bonds to metals.", "A label such as H1 counts that element's sites, in the structure's order.", "Its gap is called direct or indirect in the zone of the magnetic cell, which is twice as large as the crystal's primitive cell and folds its bands.", "Without a U, the gap in r²SCAN+rVV10 of a compound with moments on an open d shell can be several times too narrow.", "r²SCAN+rVV10 can choose the wrong magnetic order, or give one to a crystal that really has none."], "caution": "Some of these results are doubtful; see the notes after them.", "structure": {"cell": {"a": 13.595, "b": 4.726, "c": 9.074, "beta": 88.82}, "sites": [["Co", "4g", 0.2525, 0.0268, -0.0044], ["H", "4g", 0.0364, 0.3776, 0.1686], ["H", "4g", 0.0433, 0.1641, 0.9071], ["H", "4g", 0.1236, 0.4517, 0.8947], ["H", "4g", 0.386, 0.2596, 0.2391], ["H", "4g", 0.47, 0.246, 0.0931], ["H", "4g", 0.4586, 0.2803, 0.8247], ["C", "2e", 0, 0.5151, 0.25], ["C", "2f", 0.5, 0.58, 0.25], ["C", "4g", 0.0776, 0.3119, 0.8286], ["C", "4g", 0.1464, 0.1436, 0.7311], ["C", "4g", 0.3583, 0.448, 0.5707], ["C", "4g", 0.4296, 0.3947, 0.1645], ["O", "4g", 0.1348, 0.1365, 0.5932], ["O", "4g", 0.2175, 0.0088, 0.7872], ["O", "4g", 0.2878, 0.424, 0.0101], ["O", "4g", 0.3692, 0.1841, 0.5536]], "relaxed_in": "r²SCAN+rVV10", "before_relaxation": {"source": "a measured one from the Crystallography Open Database", "space_group": "P2/c", "cell": {"a": 14.002, "b": 4.806, "c": 9.274, "beta": 90.5}, "sites": [["Co", "4g", 0.2504, 0.0164, 0.0052], ["H", "4g", 0.0292, 0.4167, 0.1772], ["H", "4g", 0.0482, 0.1697, 0.8866], ["H", "4g", 0.1108, 0.4173, 0.8948], ["H", "4g", 0.3864, 0.2708, 0.2373], ["H", "4g", 0.4642, 0.2602, 0.1105], ["H", "4g", 0.4657, 0.3164, 0.8074], ["C", "2e", 0, 0.5361, 0.25], ["C", "2f", 0.5, 0.5672, 0.25], ["C", "4g", 0.0758, 0.294, 0.8315], ["C", "4g", 0.1451, 0.1353, 0.7384], ["C", "4g", 0.356, 0.4591, 0.5776], ["C", "4g", 0.4298, 0.3848, 0.1662], ["O", "4g", 0.1354, 0.1324, 0.6029], ["O", "4g", 0.2142, 0.0042, 0.7981], ["O", "4g", 0.286, 0.4119, 0.0197], ["O", "4g", 0.3651, 0.1997, 0.5625]]}}, "values": {"formation_energy_eV_per_atom": -0.634, "energy_above_hull_meV_per_atom": 121, "cohesive_energy_eV_per_atom": 4.94, "band_gap_eV": 2.45, "gap_is_direct": true, "least_direct_gap_eV": 2.45, "density_g_per_cm3": 2.15, "volume_Å3_per_atom": 9.11, "magnetic_order": "antiferromagnetic", "kind_of_order_is_decided_in_this_method": true, "net_moment_μB_per_formula_unit": 0.0, "covalent_groups_of_non_metals_per_formula_unit": {"C5H6O4": 1}, "dimensions_of_bonding": 3, "is_polar": false, "nearest_neighbours_Å": {"H–C": 1.09, "C–O": 1.26, "Co–O": 1.94}, "neighbours": {"Co": "5 O (4 at 1.94 to 1.97 and 1 at 2.68 Å) [CoO₄ tetrahedron, angles 100 to 123°; 1 more O at 2.89 Å]", "H1, H2, H3, H4, H5 and H6": "1 C at 1.09 to 1.10 Å", "C1, C2, C3 and C6": "2 H at 1.09 to 1.10 Å (104 to 107° apart) and 2 C at 1.50 to 1.52 Å (C–C–C 110 to 116°)", "C4 and C5": "2 O at 1.26 to 1.27 Å (120° apart) and 1 C at 1.50 Å", "O1, O3 and O4": "1 C at 1.26 to 1.27 Å and 1 Co at 1.94 to 1.97 Å (C–O–Co 110 to 133°)", "O2": "1 C at 1.27 Å and 2 Co at 1.96 and 2.68 Å"}, "shortest_distances_of_other_pairs_Å": {"Co–C": 2.68}, "lowest_mixture_of_other_formulas": [{"formula": "H2O", "space_group": "R-3", "share_of_atoms": 0.562, "formation_energy_eV_per_atom": -1.067, "structure_is_from": "the Materials Project"}, {"formula": "C", "share_of_atoms": 0.312}, {"formula": "Co3O4", "space_group": "Fd-3m", "share_of_atoms": 0.109, "formation_energy_eV_per_atom": -1.409, "structure_is_from": "the Materials Project"}, {"formula": "Co", "share_of_atoms": 0.016}], "energy_above_that_mixture_meV_per_atom": 121}, "measured": ["Measured at an unlisted temperature: a = 14.002 Å, b = 4.806 Å, c = 9.274 Å and β = 90.50° (Inorganic Chemistry, 2002; COD 4317505). The relaxed volume is 6.6% smaller. In the measured cell, the relaxed fractional coordinates put every atom but H within 0.13 Å of its measured place, and every H within 0.26 Å. A measured place of H is often rough, above all where it was found with X-rays, which hardly see H and put it too near the atom that it is bonded to."], "notes_on_the_results": {"notes": ["DFT reaches this structure both by itself and after a learned potential has taken the relaxation's first steps. No distortion of lower symmetry was looked for, except any that an order of spins or orbitals brings, so the crystal may be unstable against one.", "Its volume ends 7% smaller than in the measured structure from which it began.", "Through its 5 O, Co shares corners with 2 Co (Co–O–Co 156°). That count leaves out C.", "The formation energy is relative to ferromagnetic fcc Co (lower in r²SCAN+rVV10 than its usual form), H₂ molecules, graphite and O₂ molecules.", "No other structure of this formula was found to lie lower."]}, "run_times": {"relaxation_and_ground_state": ["The learned potential PET-OMat, first guess at the structure, which DFT may not use (64 atoms): 69 s on 4 vCPUs (AMD EPYC).", "r²SCAN+rVV10 single point, 37 runs: from 9 s (64 atoms, 16 k-points, light settings) to 58 s (128 atoms, 12 k-points, spin-polarised, light settings) on 16 vCPUs (AMD EPYC), summing to 16 min.", "r²SCAN+rVV10 relaxation, 3 runs (64 atoms, spin-polarised): from 18 s (16 k-points, 2 steps) to 69 s (16 k-points, 11 steps) on 16 vCPUs (AMD EPYC), summing to 2.0 min.", "r²SCAN+rVV10 single point with band energies, 2 runs (128 atoms, 36 k-points, spin-polarised): 1.8 min (bands at 25 k-points) and 2.1 min (bands at 34 k-points) on 16 vCPUs (AMD EPYC).", "Together these used 6.0 vCPU-hours."]}}